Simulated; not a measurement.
{"formula": "Sn5Se7", "space_group": "C2/m", "property": "surface energy and work function", "of": {"face": "(0 1 0)", "termination": "Sn5Se7, with Sn5Se7 at 2.01 Å beneath it as cut"}, "method": {"name": "r²SCAN+rVV10 on a slab", "program": "dft", "known_error": "In our r²SCAN tests, work functions were 0.2 eV too low on average and up to 0.7 (37 faces of 16 crystals), and five elements' mean surface energies within 21% of measurement; compounds' are untested."}, "notes": ["The surface stress is rough: in our test on one face of a metal, it went from 0.8 to 1.9 N/m with the mesh and the thickness.", "The slab is bare and stoichiometric. A learned potential (PET-OMat) chose its cut and starting positions, from which r²SCAN+rVV10 relaxed it, with its middle held. A reconstruction may have been missed, and no other thickness was tried.", "The values leave out spin–orbit coupling."], "caution": "Some of these results are doubtful; see the notes after them.", "values": {"surface_energy_J_per_m2": 0.42, "work_function_eV": null, "tensile_surface_stress_averaged_over_directions_N_per_m": 0.8, "outer_atoms_move_out_from_slab_middle_A": {"Sn": {"least": -0.28, "greatest": -0.04}, "Se": {"least": -0.3, "greatest": 0.71}}}, "structure": {"cell": {"a": 13.222, "b": 4.012, "c": 12.471, "beta": 104.15}, "sites": [["Sn", "2a", 0, 0, 0], ["Sn", "4i", 0.1245, 0, 0.4388], ["Sn", "4i", 0.3349, 0, 0.1815], ["Se", "2d", 0, 0.5, 0.5], ["Se", "4i", 0.0131, 0, 0.7879], ["Se", "4i", 0.2697, 0, 0.6378], ["Se", "4i", 0.3523, 0, 0.9609]], "relaxed_in": "r²SCAN+rVV10", "starting_structure": "a calculated one from the Alexandria database", "slab": {"atoms": 72, "thickness_A": 12.0, "surface_cell": {"a": 12.47, "b": 13.22, "gamma": 75.8}}}, "ground_state": {"method": "r²SCAN+rVV10", "program": "dft", "energy_above_hull_meV_per_atom": 28, "magnetic_order": "none"}, "notes_on_the_results": {"notes": ["The crystal has next to no gap, but the slab has one of 0.31 eV, and its Fermi level is taken at the middle of that. So its levels are unreliable, and aren't given as values.", "The cut breaks 10.0 Sn–Se (2.75 to 2.82 Å) bonds per nm², besides 2.5 Sn–Se (3.34 Å) contacts, for the two new faces together."]}, "run_times": {"this_property": ["The learned potential PET-OMat, first guess at the structure, which DFT may not use (12 atoms): 10 s on 4 vCPUs (Intel Xeon).", "The learned potential PET-OMat, screening and relaxations of candidate slabs, 3 runs (at most 112 atoms): from 52 s (1 face) to 5.9 min (14 faces) on 16 vCPUs (AMD EPYC), summing to 8.3 min.", "r²SCAN+rVV10 relaxation in a fixed cell, 4 runs (cell with vacuum): from 37 s (12 atoms, 81 k-points, 8 steps) to 2.1 min (72 atoms, 9 k-points, 7 steps) on 16 vCPUs (AMD EPYC), summing to 4.5 min.", "r²SCAN+rVV10 single point, 5 runs: from 32 s (12 atoms, 112 k-points, cell with vacuum) to 2.1 min (72 atoms, 25 k-points, cell with vacuum) on 16 vCPUs (AMD EPYC), summing to 6.2 min.", "r²SCAN+rVV10 single point (12 atoms, 672 k-points): 54 s on 16 vCPUs (AMD EPYC).", "r²SCAN+rVV10 single point (12 atoms, 770 k-points): 4 s on one H100 GPU.", "r²SCAN+rVV10 single point with band energies (72 atoms, 25 k-points, bands at 14 k-points, cell with vacuum): 3.1 min on 16 vCPUs (AMD EPYC).", "Together these used 6.2 vCPU-hours and 4 s of an H100.", "These runs were for 4 cuts of its faces together."]}}